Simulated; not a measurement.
{"formula": "Ca3Ga8Al3", "space_group": "Immm", "property": "relaxed structure and formation energy", "method": {"name": "r²SCAN", "program": "dft", "known_error": "On alloys and other crystals with few anions or none in our tests, it missed measured formation enthalpies by 0.05 eV per atom and volumes by 1.5% on average. Its competing phases and elements may have used any of our builds. Put on one zero, their energies agreed within 0.13 meV per atom in nine of ten, but about one magnetic run in fifty ended in another state."}, "notes": ["A learned potential took the relaxation's first steps, and DFT finished it. No distortion of lower symmetry was looked for, except any that an order of spins or orbitals brings, so the crystal may be unstable against one.", "The hull is built from a list of measured and predicted phases of these elements, in the same method. Most of those were relaxed by a learned potential and then loosely by DFT, which in a few left the potential's cell as it was.", "The states at the Fermi level are averaged over about 0.1 eV.", "A label such as Ca1 counts that element's sites, in the structure's order.", "The formation energy is relative to fcc Ca, α-Ga and fcc Al.", "Our list of phases has no other structure of this formula, so none was compared."], "structure": {"cell": {"a": 4.253, "b": 9.823, "c": 12.948}, "sites": [["Ca", "2a", 0, 0, 0], ["Ca", "4i", 0, 0, 0.3072], ["Ga", "8l", 0, 0.2812, 0.143], ["Ga", "8l", 0, 0.3708, 0.3399], ["Al", "2d", 0.5, 0, 0.5], ["Al", "4h", 0, 0.206, 0.5]], "relaxed_in": "r²SCAN", "before_relaxation": {"source": "a calculated one from the Alexandria database", "space_group": "Immm", "cell": {"a": 4.269, "b": 9.919, "c": 13.225}, "sites": [["Ca", "2a", 0, 0, 0], ["Ca", "4i", 0, 0, 0.3066], ["Ga", "8l", 0, 0.2837, 0.1423], ["Ga", "8l", 0, 0.3695, 0.3403], ["Al", "2d", 0.5, 0, 0.5], ["Al", "4h", 0, 0.206, 0.5]]}}, "values": {"formation_energy_eV_per_atom": -0.385, "energy_above_hull_meV_per_atom": 47, "cohesive_energy_eV_per_atom": 3.22, "band_gap_eV": 0.0, "states_at_fermi_level_per_eV_per_atom": 0.31, "unenhanced_sommerfeld_coefficient_mJ_per_K2_per_mol_of_atoms": 0.73, "density_g_per_cm3": 4.66, "volume_Å3_per_atom": 19.32, "magnetic_order": "none", "dimensions_of_bonding": 3, "is_polar": false, "nearest_neighbours_Å": {"Ga–Ga": 2.54, "Ga–Al": 2.63, "Ca–Ga": 3.09}, "neighbours": {"Ca1": "12 Ga (8 at 3.23 and 4 at 3.33 Å) and 4 Al at 3.59 Å", "Ca2": "10 Ga (4 at 3.09, 4 at 3.12 and 2 at 3.49 Å) and 4 Al (2 at 3.21 and 2 at 3.28 Å)", "Ga1": "3 Ga (2 at 2.61 and 1 at 2.70 Å), 3 Al (2 at 2.82 and 1 at 2.84 Å) and 4 Ca (2 at 3.09, 1 at 3.33 and 1 at 3.49 Å)", "Ga2": "4 Ga (1 at 2.54, 2 at 2.61 and 1 at 2.70 Å), 1 Al at 2.63 Å and 4 Ca (2 at 3.12 and 2 at 3.23 Å)", "Al1": "4 Ga at 2.84 Å, 4 Al at 2.94 Å and 4 Ca at 3.28 Å [cuboctahedron]", "Al2": "6 Ga (2 at 2.63 and 4 at 2.82 Å), 2 Al at 2.94 Å and 4 Ca (2 at 3.21 and 2 at 3.59 Å)"}, "shortest_distances_of_other_pairs_Å": {"Ca–Ca": 3.98}, "lowest_mixture_of_other_formulas": [{"formula": "CaGa2Al2", "space_group": "I4/mmm", "share_of_atoms": 0.536, "formation_energy_eV_per_atom": -0.405, "structure_is_from": "the Materials Project"}, {"formula": "CaGa4", "space_group": "I4/mmm", "share_of_atoms": 0.357, "formation_energy_eV_per_atom": -0.422, "structure_is_from": "the Materials Project"}, {"formula": "CaGa2", "space_group": "P6_3/mmc", "share_of_atoms": 0.107, "formation_energy_eV_per_atom": -0.601, "structure_is_from": "the Materials Project"}], "energy_above_that_mixture_meV_per_atom": 47}, "notes_on_the_results": {"notes": ["The relaxed crystal is itself among the listed phases, one from Alexandria.", "No moments survive from a start with parallel spins."]}, "run_times": {"relaxation_and_ground_state": ["The learned potential PET-MAD, first guess at the structure, which DFT may not use (14 atoms): 15 s on 4 vCPUs (AMD EPYC).", "r²SCAN single point, 2 runs (14 atoms): 12 s (135 k-points, light settings) and 17 s (40 k-points, spin-polarised) on 4 vCPUs (AMD EPYC).", "r²SCAN single point, 2 runs (14 atoms): 10 s (324 k-points) and 10 s (135 k-points, spin-polarised, light settings) on 16 vCPUs (AMD EPYC).", "r²SCAN relaxation, 2 runs (14 atoms): 9 s (135 k-points, 6 steps) and 16 s (324 k-points, 4 steps) on 16 vCPUs (AMD EPYC).", "r²SCAN single point with band energies (14 atoms, 160 k-points, bands at 135 k-points): 15 s on 16 vCPUs (AMD EPYC).", "Together these used 19 vCPU-minutes."]}}